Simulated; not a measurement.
{"formula": "Na2Fe(CO3)(SO4)", "space_group": "P2_1/m", "property": "relaxed structure and formation energy", "method": {"name": "r²SCAN+U (U = 2.5 eV on Fe)", "program": "dft", "known_error": "On oxides and halides with a U in our tests, it missed measured formation enthalpies by 0.03 eV per atom and volumes by 1% on average. Its competing phases and elements may have used any of our builds. Put on one zero, their energies agreed within 0.13 meV per atom in nine of ten, but about one magnetic run in fifty ended in another state."}, "notes": ["A learned potential took the relaxation's first steps, and DFT finished it. No distortion of lower symmetry was looked for, except any that an order of spins or orbitals brings, so the crystal may be unstable against one.", "The hull is built from a list of measured and predicted phases of these elements, in the same method. Most of those were relaxed by a learned potential and then loosely by DFT, which in a few left the potential's cell as it was.", "The energies of the metals with a U, and of O₂, F₂ and Cl₂, each have a shift that is fitted to measured formation enthalpies.", "A label such as O1 counts that element's sites, in the structure's order.", "Its gap is called direct or indirect in the zone of the magnetic cell, which is twice as large as the crystal's primitive cell and folds its bands.", "In our tests on oxides, the gap in r²SCAN with a U missed measured ones by 0.5 eV on average, and was about as often too wide as too narrow.", "r²SCAN+U can choose the wrong magnetic order, or give one to a crystal that really has none."], "caution": "Some of these results are doubtful; see the notes after them.", "values": {"formation_energy_eV_per_atom": -1.814, "energy_above_hull_meV_per_atom": 54, "band_gap_eV": 3.5, "gap_is_direct": false, "least_direct_gap_eV": 3.52, "density_g_per_cm3": 2.76, "volume_Å3_per_atom": 12.94, "magnetic_order": "antiferromagnetic", "kind_of_order_is_decided_in_this_method": true, "net_moment_μB_per_formula_unit": 0.0, "dimensions_of_bonding": 3, "is_polar": false, "nearest_neighbours_Å": {"C–O": 1.25, "S–O": 1.47, "Fe–O": 2.02, "Na–O": 2.24}, "neighbours": {"Na": "6 O at 2.24 to 2.81 Å [1 more O at 3.28 Å]", "Fe": "6 O at 2.02 to 2.22 Å [FeO₆ octahedron, angles 62 to 112°]", "C": "3 O (1 at 1.25, 1 at 1.29 and 1 at 1.32 Å)", "S": "4 O (2 at 1.47 and 2 at 1.49 Å)", "O1 and O3": "1 S at 1.49 Å, 1 Fe at 2.13 to 2.17 Å (S–O–Fe 122 to 128°) and 2 Na at 2.56 to 2.81 Å", "O2 and O5": "1 C at 1.29 to 1.32 Å, 1 Fe at 2.02 to 2.22 Å and 2 Na at 2.30 to 2.31 Å", "O4": "1 C at 1.25 Å and 2 Na at 2.24 Å", "O6": "1 S at 1.47 Å, 1 Fe at 2.18 Å (S–O–Fe 138°) and 1 Na at 2.47 Å"}, "shortest_distances_of_other_pairs_Å": {"Na–C": 3.12, "Na–Fe": 3.15, "Na–Na": 3.33}, "lowest_mixture_of_other_formulas": [{"formula": "Na2SO4", "space_group": "Fddd", "share_of_atoms": 0.583, "formation_energy_eV_per_atom": -2.054, "structure_is_from": "the Materials Project"}, {"formula": "FeCO3", "space_group": "C2/c", "share_of_atoms": 0.417, "formation_energy_eV_per_atom": -1.61, "structure_is_from": "the Materials Project"}], "energy_above_that_mixture_meV_per_atom": 54}, "structure": {"cell": {"a": 5.144, "b": 6.73, "c": 8.973, "beta": 90.91}, "sites": [["Na", "4f", 0.233, 0.0025, 0.2895], ["Fe", "2e", 0.778, 0.25, 0.1411], ["C", "2e", 0.7253, 0.25, 0.4202], ["S", "2e", 0.2767, 0.25, 0.92], ["O", "2e", 0.1741, 0.25, 0.0746], ["O", "2e", 0.5387, 0.25, 0.3175], ["O", "2e", 0.5667, 0.25, 0.9296], ["O", "2e", 0.6746, 0.25, 0.5562], ["O", "2e", 0.9572, 0.25, 0.3679], ["O", "4f", 0.1831, 0.072, 0.8401]], "relaxed_in": "r²SCAN+U (U = 2.5 eV on Fe)", "before_relaxation": {"source": "a calculated one from the Materials Project", "space_group": "P2_1/m", "cell": {"a": 5.276, "b": 6.815, "c": 9.151, "beta": 91.7}, "sites": [["Na", "4f", 0.2305, 0.0047, 0.2921], ["Fe", "2e", 0.7736, 0.25, 0.1415], ["C", "2e", 0.7273, 0.25, 0.4183], ["S", "2e", 0.2742, 0.25, 0.9229], ["O", "2e", 0.1664, 0.25, 0.073], ["O", "2e", 0.5363, 0.25, 0.3205], ["O", "2e", 0.5593, 0.25, 0.9382], ["O", "2e", 0.6916, 0.25, 0.5544], ["O", "2e", 0.9519, 0.25, 0.3614], ["O", "4f", 0.1872, 0.0729, 0.8415]]}}, "notes_on_the_results": {"notes": ["Through its 6 O, Na shares faces with 1 Na and 1 Fe, an edge with 1 Na, and corners with 2 Fe, 3 C and 3 S. Through its 6 O, Fe shares faces with 2 Na, an edge with 1 C, and corners with 4 Na and 4 S. Through its 3 O, C shares an edge with 1 Fe, and corners with 6 Na. Through its 4 O, S shares corners with 6 Na and 4 Fe.", "The formation energy is relative to bcc Na, Fe's fitted energy, graphite, orthorhombic S₈ and O₂'s fitted energy.", "No other structure of this formula was found to lie lower.", "Occupations of the d shells' natural orbitals, out of 1 for each spin, with U = 2.5 eV on Fe: Fe, majority 1.00 × 4, 0.99 and minority 0.99, 0.13, 0.07, 0.03, 0.02.", "The electrons with a U may settle in several states, and this is the lowest that a search found in this cell."]}, "run_times": {"relaxation_and_ground_state": ["The learned potential PET-OMat, first guess at the structure, which DFT may not use (24 atoms): 9 s on 4 vCPUs (AMD EPYC).", "r²SCAN+U single point (24 atoms, 36 k-points, spin-polarised): 27 s on 16 vCPUs (Intel Xeon).", "r²SCAN+U search for the lowest filling of the orbitals (24 atoms, 12 k-points, spin-polarised, light settings): 5.2 min on 4 vCPUs (Intel Xeon).", "r²SCAN+U search for the lowest filling of the orbitals (48 atoms, 8 k-points, spin-polarised, light settings): 12 s on 16 vCPUs (AMD EPYC).", "r²SCAN+U single point, 19 runs (spin-polarised): from 5 s (24 atoms, 36 k-points, light settings) to 1.9 min (48 atoms, 72 k-points) on 16 vCPUs, summing to 9.0 min.", "r²SCAN+U single point, 2 runs (24 atoms, light settings): 21 s (36 k-points) and 59 s (32 k-points, spin-polarised) on 4 vCPUs (Intel Xeon).", "r²SCAN+U relaxation (24 atoms, 36 k-points, spin-polarised, 9 steps): 47 s on 16 vCPUs (Intel Xeon).", "r²SCAN+U single point with band energies, 2 runs (48 atoms, 72 k-points, spin-polarised): 34 s (bands at 39 k-points) and 53 s (bands at 89 k-points) on 16 vCPUs (AMD EPYC).", "Together these used 3.6 vCPU-hours."]}}